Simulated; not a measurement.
{"formula": "RuMo2Se4", "space_group": "P-1", "property": "spin–orbit splittings at the band edges", "method": {"name": "r²SCAN with spin–orbit coupling", "program": "dft", "known_error": "In our tests on 11 semiconductors with no atom heavier than tellurium, r²SCAN's split-off energies were typically 5% under the measured ones (in Carrier and Wei, arXiv:cond-mat/0403409), while its gaps are usually too narrow, and its spin splittings have had only one test against measurement (Sakano et al., arXiv:1205.3005)."}, "notes": ["The bands, and so the gap, were made self-consistent with spin–orbit coupling, with no atom moved.", "The crystal has an inversion, which with time reversal keeps every level twofold, so no band's spins are split."], "structure": {"cell": {"a": 6.708, "b": 9.285, "c": 9.807, "alpha": 90.03, "beta": 90.82, "gamma": 95.23}, "sites": [["Ru", "2i", 0.0503, 0.3204, 0.4107], ["Ru", "2i", 0.0896, 0.1063, 0.8383], ["Mo", "2i", 0.0416, 0.827, 0.915], ["Mo", "2i", 0.0833, 0.6058, 0.3478], ["Mo", "2i", 0.263, 0.5214, 0.5671], ["Mo", "2i", 0.2631, 0.0191, 0.0675], ["Se", "2i", 0.1214, 0.5817, 0.7979], ["Se", "2i", 0.1286, 0.0712, 0.3023], ["Se", "2i", 0.2144, 0.7532, 0.1326], ["Se", "2i", 0.2335, 0.2496, 0.6208], ["Se", "2i", 0.2767, 0.7848, 0.5049], ["Se", "2i", 0.2871, 0.2804, 0.9907], ["Se", "2i", 0.3688, 0.4466, 0.3232], ["Se", "2i", 0.3694, 0.9479, 0.8232]], "relaxed_in": "r²SCAN", "starting_structure": "a calculated one from the Alexandria database"}, "values": {"r²SCAN_gap_without_the_coupling_eV": 0.71, "r²SCAN_gap_with_the_coupling_eV": 0.63, "valence_top_at": "Γ", "conduction_bottom_at": "Γ", "valence_spin_splitting_meV": 0, "valence_spin_splitting_coefficient_α_eV_Å": 0, "conduction_spin_splitting_meV": 0, "conduction_spin_splitting_coefficient_α_eV_Å": 0}, "measured": ["Measured on Mo4Ru2Se8 (Chevrel phase, R-3): band gap 1.3 eV."], "ground_state": {"method": "r²SCAN", "program": "dft", "energy_above_hull_meV_per_atom": 0, "magnetic_order": "none"}, "notes_on_the_results": {"notes": ["Without the coupling, neither edge is a threefold level that lies clear of the other bands, so no split-off energy is given.", "The remaining notes are on the crystal's structure and ground state.", "At its size, the gap in r²SCAN is typically 20 to 40% too narrow, by our tests, and can be under half the real one."]}, "run_times": {"this_property": ["r²SCAN+SOC single point with band energies (28 atoms, 24 k-points, with a search for the band edges over many further k-points): 76 s on 16 vCPUs (Intel Xeon)."]}}